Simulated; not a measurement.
{"formula": "Be3N2", "space_group": "Ia-3", "property": "relaxed structure and formation energy", "method": {"name": "r²SCAN", "program": "dft", "known_error": "On compounds other than oxides and halides in our tests, it missed measured formation enthalpies by 0.06 eV per atom and volumes by 1.6% on average. Its competing phases and elements may have used one too. Put on one zero, their energies agreed within 0.13 meV per atom in nine of ten, but about one magnetic run in fifty ended in another state."}, "notes": ["A learned potential took the relaxation's first steps, and DFT finished it. No distortion of lower symmetry was looked for, except any that an order of spins or orbitals brings, so the crystal may be unstable against one.", "The hull is built from a list of measured and predicted phases of these elements, in the same method. Most of those were relaxed by a learned potential and then loosely by DFT, which in a few left the potential's cell as it was.", "A label such as N1 counts that element's sites, in the structure's order.", "The formation energy is relative to hcp Be and N₂ molecules.", "The gap in r²SCAN is typically 20 to 30% too narrow, by our tests."], "values": {"formation_energy_eV_per_atom": -1.219, "energy_above_hull_meV_per_atom": 0, "cohesive_energy_eV_per_atom": 5.41, "band_gap_eV": 3.99, "gap_is_direct": true, "least_direct_gap_eV": 3.99, "density_g_per_cm3": 2.74, "volume_Å3_per_atom": 6.68, "magnetic_order": "none", "dimensions_of_bonding": 3, "is_polar": false, "nearest_neighbours_Å": {"Be–N": 1.7}, "neighbours": {"Be": "4 N at 1.70 to 1.79 Å [BeN₄ tetrahedron, angles 102 to 121°]", "N1": "6 Be at 1.75 Å", "N2": "6 Be (2 at 1.70, 2 at 1.76 and 2 at 1.79 Å)"}, "shortest_distances_of_other_pairs_Å": {"Be–Be": 2.17}, "lowest_mixture_of_other_formulas": [{"formula": "Be", "share_of_atoms": 0.6}, {"formula": "N2", "space_group": "Pa-3", "share_of_atoms": 0.4, "formation_energy_eV_per_atom": -0.016, "structure_is_from": "the Materials Project"}], "energy_above_that_mixture_meV_per_atom": -1212}, "measured": ["Measured at an unlisted temperature: a = 8.145 Å (Zeitschrift für Naturforschung B 58, 159, 2003; COD 7222775). The relaxed volume is 1.1% smaller. In the measured cell, the relaxed fractional coordinates put every atom within 0.04 Å of its measured place.", "The measured enthalpy of formation is −1.222 eV per atom, at 298 K, taken here to be of the form with space group Ia-3 (quoted by Friedrich and Curtarolo, arXiv:2310.18187, 2023).", "The measured heat capacity is 12.96 J/(K·mol of atoms), corrected for the impurities, at 298.15 K, by adiabatic calorimetry (PMC6696574).", "The measured standard entropy is 6.88 J/(K·mol of atoms), corrected for the impurities, at 298.15 K, by adiabatic calorimetry (PMC6696574).", "A measured enthalpy of formation is usually for about 298 K, and from the elements in their standard states. It includes zero-point motion and the heat that the compound and its elements take up from 0 K, which a calculated formation energy leaves out.", "Measured on Be3N2 (Ia-3): band gap 3.8 eV (film, ellipsometry).", "Measured: density 2.71 g/cm³ (α, cubic, theoretical).", "Measured: density 2.71 g/cm³ (cubic).", "Measured: density 2.709 g/cm³ (α, pycnometric).", "Measured: formation enthalpy -569 kJ/mol (298 K).", "Measured: formation enthalpy -135.7 kcal/mol (298 K).", "Measured: formation enthalpy -134.5 kcal/mol (298 K).", "Measured: volume 6.75 Å³/atom (diffraction)."], "structure": {"cell": {"a": 8.114}, "sites": [["Be", "48e", 0.1043, 0.1361, 0.6302], ["N", "8a", 0, 0, 0], ["N", "24d", 0.271, 0, 0.25]], "relaxed_in": "r²SCAN", "before_relaxation": {"source": "a measured one from the Crystallography Open Database", "space_group": "Ia-3", "cell": {"a": 8.145}, "sites": [["Be", "48e", 0.1035, 0.1365, 0.6258], ["N", "8a", 0, 0, 0], ["N", "24d", 0.2715, 0, 0.25]]}}, "notes_on_the_results": {"notes": ["Through its 4 N, Be shares edges with 4 Be, and corners with 12 Be (Be–N–Be 95 to 180°).", "Another structure of this formula, one from the Materials Project in space group P6_3/mmc, lies 31 meV per atom above the crystal.", "The relaxed crystal is itself among the listed phases, one from the Materials Project, and the Materials Project or the COD lists a sample in its space group.", "No moments survive from a start with parallel spins.", "The band gap is direct, at Γ."]}, "run_times": {"relaxation_and_ground_state": ["The learned potential PET-MAD, first guess at the structure, which DFT may not use (40 atoms): 14 s on 4 vCPUs (AMD EPYC).", "r²SCAN single point, 2 runs (40 atoms): 8 s (32 k-points, spin-polarised) and 11 s (6×6×6 k-mesh) on 4 vCPUs.", "r²SCAN relaxation (40 atoms, 32 k-points, 5 steps): 7 s on 4 vCPUs (AMD EPYC 9R45).", "r²SCAN single point with band energies (40 atoms, 32 k-points, bands at 21 k-points): 7 s on 16 vCPUs (AMD EPYC).", "r²SCAN single point with band energies (40 atoms, 32 k-points, bands at 2 k-points): 9 s on 4 vCPUs (AMD EPYC).", "Together these used 5.1 vCPU-minutes."]}}